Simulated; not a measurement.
{"formula": "HfTi3Sb2As2", "space_group": "P3m1", "property": "Bader charges", "method": {"name": "r²SCAN, with Bader's analysis of the density", "program": "our DFT code", "known_error": "In our tests on over 100 crystals, our DFT code's and VASP's mean charges of an element differed by 0.01 e in the median, and by about 0.3 e at most, in perchlorates, where our DFT code's match a calculation with all the electrons."}, "notes": ["Sites are numbered by element in the order of the structure's list, and are given only where an element's atoms differ by 0.05 e or more.", "A Bader charge is not an oxidation state: in a salt it's usually smaller, and in an alloy it also counts how the atoms share the space.", "Our own script averages the atoms' charges, and gives any maximum of the density on a bond between two like atoms of a non-metal or metalloid to those atoms.", "Electrons between the atoms, as in an electride, count as an atom's unless the density has a maximum there.", "The values leave out spin–orbit coupling."], "structure": {"cell": {"a": 3.79, "c": 12.717}, "sites": [["Hf", "1a", 0, 0, 0], ["Ti", "1a", 0, 0, 0.2913], ["Ti", "1b", "1/3", "2/3", 0.4984], ["Ti", "1b", "1/3", "2/3", 0.78], ["Sb", "1a", 0, 0, 0.6393], ["Sb", "1b", "1/3", "2/3", 0.1514], ["As", "1c", "2/3", "1/3", 0.3949], ["As", "1c", "2/3", "1/3", 0.8827]], "relaxed_in": "r²SCAN", "starting_structure": "a calculated one from the Open Quantum Materials Database"}, "values": {"mean_charges_e": {"Hf": 1.59, "Ti": 1.37, "Sb": -1.18, "As": -1.67}, "charges_of_unlike_sites_e": {"Sb1": -1.13, "Sb2": -1.23, "As1": -1.63, "As2": -1.72}, "mean_basin_volumes_Å3": {"Hf": 14.8, "Ti": 11.0, "Sb": 30.2, "As": 24.9}}, "ground_state": {"method": "r²SCAN", "program": "our DFT code", "energy_above_hull_meV_per_atom": 2, "magnetic_order": "none"}, "run_times": {"this_property": ["Our DFT code, r²SCAN single point with Bader charges (8 atoms, 676 k-points): 42 s on 4 vCPUs (AMD EPYC)."]}}